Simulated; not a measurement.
{"formula": "Hf4Ni2SbP", "space_group": "Pm", "property": "relaxed structure and formation energy", "method": {"name": "r²SCAN", "program": "dft", "known_error": "On compounds other than oxides and halides in our tests, it missed measured formation enthalpies by 0.06 eV per atom and volumes by 1.6% on average. Its competing phases and elements may have used any of our builds. Put on one zero, their energies agreed within 0.13 meV per atom in nine of ten, but about one magnetic run in fifty ended in another state."}, "notes": ["A learned potential took the relaxation's first steps, and DFT finished it. No distortion of lower symmetry was looked for, except any that an order of spins or orbitals brings, so the crystal may be unstable against one.", "The values with spin–orbit coupling rest on a further run, with no atom moved. All the others leave it out.", "The hull is built from a list of measured and predicted phases of these elements, in the same method. Most of those were relaxed by a learned potential and then loosely by DFT, which in a few left the potential's cell as it was.", "In our tests the cohesive energies of 22 transition metals missed by 0.4 eV per atom on average, and a compound carries its elements' errors in proportion.", "The states at the Fermi level are averaged over about 0.1 eV.", "A label such as Hf1 counts that element's sites, in the structure's order.", "Our list of phases has no other structure of this formula, so none was compared."], "structure": {"cell": {"a": 5.335, "b": 3.658, "c": 7.656, "beta": 109.35}, "sites": [["Hf", "1a", 0, 0, 0], ["Hf", "1a", 0.4971, 0, 0.516], ["Hf", "1b", 0.0895, 0.5, 0.68], ["Hf", "1b", 0.5317, 0.5, 0.1252], ["Ni", "1a", 0.439, 0, 0.8681], ["Ni", "1b", 0.1724, 0.5, 0.2793], ["Sb", "1a", 0.9184, 0, 0.3684], ["P", "1b", 0.6483, 0.5, 0.7888]], "relaxed_in": "r²SCAN", "before_relaxation": {"source": "a calculated one from the Open Quantum Materials Database", "space_group": "Pm", "cell": {"a": 5.36, "b": 3.675, "c": 7.677, "beta": 109.74}, "sites": [["Hf", "1a", 0, 0, 0], ["Hf", "1a", 0.4982, 0, 0.518], ["Hf", "1b", 0.0873, 0.5, 0.6819], ["Hf", "1b", 0.5311, 0.5, 0.1268], ["Ni", "1a", 0.4389, 0, 0.8701], ["Ni", "1b", 0.1713, 0.5, 0.279], ["Sb", "1a", 0.918, 0, 0.37], ["P", "1b", 0.6487, 0.5, 0.7899]]}}, "values": {"formation_energy_eV_per_atom": -0.767, "energy_above_hull_meV_per_atom": 47, "cohesive_energy_eV_per_atom": 5.85, "band_gap_eV": 0.0, "states_at_fermi_level_per_eV_per_atom": 0.61, "unenhanced_sommerfeld_coefficient_mJ_per_K2_per_mol_of_atoms": 1.44, "density_g_per_cm3": 11.59, "volume_Å3_per_atom": 17.62, "magnetic_order": "none", "formation_energy_with_spin_orbit_eV_per_atom": -0.768, "band_gap_with_spin_orbit_eV": 0.0, "states_at_fermi_level_with_spin_orbit_per_eV_per_atom": 0.61, "dimensions_of_bonding": 3, "is_polar": true, "nearest_neighbours_Å": {"Ni–P": 2.33, "Ni–Sb": 2.5, "Hf–Ni": 2.56, "Hf–P": 2.69}, "neighbours": {"Hf1": "4 Ni (2 at 2.73, 1 at 2.82 and 1 at 2.84 Å), 2 P at 2.73 Å, 1 Sb at 2.99 Å and 8 Hf at 3.22 to 3.66 Å", "Hf2": "2 P at 2.69 Å, 3 Ni (2 at 2.75 and 1 at 2.81 Å), 2 Sb at 2.83 and 2.91 Å and 8 Hf at 3.38 to 3.66 Å", "Hf3": "3 Ni (2 at 2.67 and 1 at 3.24 Å), 2 P at 2.74 and 2.82 Å, 2 Sb at 2.90 Å and 9 Hf at 3.22 to 3.66 Å", "Hf4": "4 Ni (1 at 2.56, 2 at 2.61 and 1 at 3.23 Å), 1 P at 2.84 Å, 2 Sb at 2.92 Å and 9 Hf at 3.24 to 3.66 Å", "Ni1": "2 P at 2.33 Å (104° apart) and 7 Hf at 2.61 to 2.84 Å", "Ni2": "2 Sb at 2.50 Å and 7 Hf (5 at 2.56 to 2.75 and 2 at 3.23 to 3.24 Å)", "Sb": "2 Ni at 2.50 Å (94° apart) and 7 Hf at 2.83 to 2.99 Å", "P": "2 Ni at 2.33 Å (104° apart) and 7 Hf at 2.69 to 2.84 Å"}, "shortest_distances_of_other_pairs_Å": {"Ni–Ni": 3.66, "Sb–Sb": 3.66}, "lowest_mixture_of_other_formulas": [{"formula": "Hf2NiP", "space_group": "P2_1/m", "share_of_atoms": 0.5, "formation_energy_eV_per_atom": -1.039, "structure_is_from": "the Materials Project"}, {"formula": "Hf6NiSb2", "space_group": "P-62m", "share_of_atoms": 0.256, "formation_energy_eV_per_atom": -0.55, "structure_is_from": "the Materials Project"}, {"formula": "Hf3Ni4Sb4", "space_group": "I-42m", "share_of_atoms": 0.188, "formation_energy_eV_per_atom": -0.67, "structure_is_from": "OQMD"}, {"formula": "HfNi", "space_group": "Cmcm", "share_of_atoms": 0.057, "formation_energy_eV_per_atom": -0.5, "structure_is_from": "the Materials Project"}], "energy_above_that_mixture_meV_per_atom": 47}, "notes_on_the_results": {"notes": ["The formation energy is relative to hcp Hf, ferromagnetic fcc Ni, rhombohedral Sb and black P (measured enthalpies usually start from red P or else from white P, which lies higher).", "No lower state came from starting with parallel or opposed spins. The first, coarse run had moments, which died in the relaxation."]}, "run_times": {"relaxation_and_ground_state": ["The learned potential PET-OMat, first guess at the structure, which DFT may not use (8 atoms): 12 s on 4 vCPUs (AMD EPYC).", "r²SCAN single point, 8 runs (8 atoms): from 25 s (240 k-points, light settings) to 75 s (240 k-points, spin-polarised, light settings) on 4 vCPUs (Intel Xeon), summing to 7.1 min.", "r²SCAN single point, 5 runs: from 13 s (8 atoms, 630 k-points) to 75 s (16 atoms, 120 k-points, spin-polarised, light settings) on 16 vCPUs, summing to 3.8 min.", "r²SCAN relaxation, 3 runs (8 atoms, 5 steps): from 29 s (270 k-points, spin-polarised) to 62 s (630 k-points) on 16 vCPUs, summing to 2.1 min.", "r²SCAN single point with band energies (8 atoms, 320 k-points, bands at 416 k-points): 17 s on 16 vCPUs (AMD EPYC).", "r²SCAN single point with density of states (8 atoms, 150 k-points, 1,200-point k-mesh for the density of states): 20 s on 16 vCPUs (AMD EPYC).", "r²SCAN+SOC single point with density of states (8 atoms, 150 k-points, 1,200-point k-mesh for the density of states): 2.5 min on 16 vCPUs (Intel Xeon).", "Together these used 2.9 vCPU-hours."]}}